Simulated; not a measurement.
{"formula": "K2MgCuH5", "space_group": "Cmc2_1", "property": "relaxed structure and formation energy", "method": {"name": "r²SCAN", "program": "dft", "known_error": "On compounds other than oxides and halides in our tests, it missed measured formation enthalpies by 0.06 eV per atom and volumes by 1.6% on average. Its competing phases and elements may have used any of our builds. Put on one zero, their energies agreed within 0.13 meV per atom in nine of ten, but about one magnetic run in fifty ended in another state."}, "notes": ["A learned potential took the relaxation's first steps, and DFT finished it. No distortion of lower symmetry was looked for, except any that an order of spins or orbitals brings, so the crystal may be unstable against one.", "The hull is built from a list of measured and predicted phases of these elements, in the same method. Most of those were relaxed by a learned potential and then loosely by DFT, which in a few left the potential's cell as it was.", "In our tests the cohesive energies of 22 transition metals missed by 0.4 eV per atom on average, and a compound carries its elements' errors in proportion.", "The formation energy leaves out zero-point energy, which matters with so much hydrogen.", "A label such as K1 counts that element's sites, in the structure's order.", "The formation energy is relative to bcc K, hcp Mg, fcc Cu and H₂ molecules.", "Our list of phases has no other structure of this formula, so none was compared.", "The gap in r²SCAN is typically 20 to 30% too narrow, by our tests."], "structure": {"cell": {"a": 3.186, "b": 14.588, "c": 11.257}, "sites": [["K", "4a", 0, 0.1048, 0], ["K", "4a", 0, 0.1342, 0.3323], ["Mg", "4a", 0, 0.1888, 0.6375], ["Cu", "4a", 0, 0.4355, 0.2471], ["H", "4a", 0, 0.0479, 0.6737], ["H", "4a", 0, 0.3058, 0.0215], ["H", "4a", 0, 0.3152, 0.6581], ["H", "4a", 0, 0.3243, 0.2619], ["H", "4a", 0, 0.4965, 0.3646]], "relaxed_in": "r²SCAN", "before_relaxation": {"source": "a calculated one from the Alexandria database", "space_group": "Cmc2_1", "cell": {"a": 3.231, "b": 14.63, "c": 11.343}, "sites": [["K", "4a", 0, 0.1045, 0], ["K", "4a", 0, 0.1339, 0.3321], ["Mg", "4a", 0, 0.1897, 0.6371], ["Cu", "4a", 0, 0.4339, 0.2473], ["H", "4a", 0, 0.049, 0.6744], ["H", "4a", 0, 0.3053, 0.021], ["H", "4a", 0, 0.3166, 0.6575], ["H", "4a", 0, 0.3219, 0.2609], ["H", "4a", 0, 0.4961, 0.3645]]}}, "values": {"formation_energy_eV_per_atom": -0.214, "energy_above_hull_meV_per_atom": 74, "cohesive_energy_eV_per_atom": 2.32, "band_gap_eV": 2.48, "gap_is_direct": false, "least_direct_gap_eV": 2.74, "density_g_per_cm3": 2.17, "volume_Å3_per_atom": 14.53, "magnetic_order": "none", "dimensions_of_bonding": 3, "is_polar": true, "nearest_neighbours_Å": {"Cu–H": 1.59, "Mg–H": 1.86, "K–H": 2.59}, "neighbours": {"K1": "6 H at 2.65 to 2.96 Å", "K2": "8 H at 2.59 to 3.20 Å and 2 K at 3.19 Å (K–K–K 180°)", "Mg": "6 H at 1.86 to 2.13 Å [MgH₆ octahedron, uneven bonds, angles 78 to 101°]", "Cu": "4 H (1 at 1.59, 1 at 1.63 and 2 at 1.81 Å) [CuH₄, with angles of 100, 108, 118 and 123°]", "H1": "2 Cu at 1.81 Å (123° apart), 1 Mg at 2.10 Å and 2 K at 2.96 and 3.20 Å", "H2": "2 Mg at 2.06 Å (101° apart) and 3 K (2 at 2.80 and 1 at 2.94 Å)", "H3": "1 Mg at 1.86 Å and 4 K (2 at 2.63 and 2 at 2.66 Å)", "H4": "1 Cu at 1.63 Å, 2 Mg at 2.13 Å and 1 K at 2.88 Å", "H5": "1 Cu at 1.59 Å and 4 K (2 at 2.59 and 2 at 2.65 Å)"}, "shortest_distances_of_other_pairs_Å": {"Mg–Cu": 2.71, "Mg–Mg": 3.19, "Cu–Cu": 3.19, "K–Cu": 3.31, "K–Mg": 3.53}, "lowest_mixture_of_other_formulas": [{"formula": "KMgH3", "space_group": "Pm-3m", "share_of_atoms": 0.556, "formation_energy_eV_per_atom": -0.359, "structure_is_from": "the Materials Project"}, {"formula": "KCuH2", "space_group": "C2/m", "share_of_atoms": 0.444, "formation_energy_eV_per_atom": -0.199, "structure_is_by_analogy": true}], "energy_above_that_mixture_meV_per_atom": 74}, "notes_on_the_results": {"notes": ["Through its 6 H, Mg shares edges with 2 Mg and 2 Cu. Through its 4 H, Cu shares edges with 2 Mg, and corners with 2 Cu (Cu–H–Cu 123°). That count leaves out K.", "No moments survive from a start with parallel spins.", "The band gap is indirect, from a point near k = (0.27, 1, 0) to a point near k = (0.41, 0.16, 0). The least direct gap lies at a point near k = (0.37, 0.2, 0.01). Here k is in the reciprocal axes of the conventional cell."]}, "run_times": {"relaxation_and_ground_state": ["The learned potential PET-MAD, first guess at the structure, which DFT may not use (18 atoms): 14 s on 4 vCPUs (AMD EPYC).", "r²SCAN single point, 2 runs (18 atoms): 35 s (48 k-points, spin-polarised) and 38 s (160 k-points) on 4 vCPUs (Intel Xeon).", "r²SCAN relaxation (18 atoms, 48 k-points, 5 steps): 5 s on 16 vCPUs (AMD EPYC).", "r²SCAN single point with band energies (18 atoms, 48 k-points, bands at 69 k-points): 19 s on 16 vCPUs (Intel Xeon).", "r²SCAN single point with band energies, 3 runs (18 atoms, 48 k-points): from 28 s (bands at 15 k-points) to 41 s (bands at 25 k-points) on 4 vCPUs (Intel Xeon), summing to 98 s.", "Together these used 19 vCPU-minutes."]}}